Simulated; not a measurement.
{"formula": "V2P5O16", "space_group": "P2/c", "property": "surface energy and work function", "of": {"face": "(0 1 0)", "termination": "2 O, with 2 O at 0.41 Å beneath it as cut"}, "method": {"name": "r²SCAN on a slab", "program": "dft", "known_error": "In our r²SCAN tests on four faces of Fe and Ni, work functions were 0.25 to 1.0 eV too low, and Fe's mean surface energy matched measurement; other magnets' are untested."}, "notes": ["The slab was started in the crystal's magnetic order, and no other was tried at the face.", "The surface stress is rough: in our test on one face of a metal, it went from 0.8 to 1.9 N/m with the mesh and the thickness.", "The moments are sizes, for each element's outermost atoms, however deep those lie. Each is within a sphere whose radius is about 0.4 of its atom's shortest bond, so a change in that bond at the face changes the value by that alone.", "The cut isn't flat, but goes round some atoms.", "The cut breaks 8.4 V–O (1.88 to 1.96 Å) bonds per nm², for the two new faces together.", "The slab's atoms weren't shaken in DFT, so any distortion that orders the orbitals at the face may have been missed. In our tests with a U on six faces whose ions have a choice of orbitals, shaking lowered two surface energies, by 12 and 23%.", "The slab is bare and stoichiometric. A learned potential (PET-OMat) chose its cut and starting positions, from which r²SCAN relaxed it, with its middle held. A reconstruction may have been missed, and no other thickness was tried.", "The remaining notes are on the crystal's structure and ground state.", "Without a U, r²SCAN can turn an insulating oxide or halide with moments into a metal.", "r²SCAN can give a metal moments that are too large, or that the real one lacks, and can choose the wrong order."], "caution": "Some of these results are doubtful; see the notes after them.", "values": {"surface_energy_J_per_m2": 1.09, "work_function_eV": 7.23, "tensile_surface_stress_averaged_over_directions_N_per_m": 1.3, "outer_atoms_move_out_from_slab_middle_A": {"O": 0.02}, "moment_within_spheres_of_topmost_atoms_μB": {"V": 1.23}, "their_moment_within_spheres_in_the_crystal_μB": {"V": 1.18}}, "structure": {"cell": {"a": 5.036, "b": 6.719, "c": 18.824, "beta": 90}, "sites": [["V", "4g", 0.2463, 0.1798, 0.4063], ["P", "2e", 0, 0.2661, 0.25], ["P", "4g", 0.2473, 0.1252, 0.5765], ["P", "4g", 0.2604, 0.4617, 0.1304], ["O", "4g", 0.0352, 0.044, 0.9263], ["O", "4g", 0.0638, 0.3615, 0.0831], ["O", "4g", 0.1519, 0.1509, 0.304], ["O", "4g", 0.2007, 0.415, 0.212], ["O", "4g", 0.2234, 0.3069, 0.6319], ["O", "4g", 0.3378, 0.2106, 0.5064], ["O", "4g", 0.4386, 0.0171, 0.1113], ["O", "4g", 0.4517, 0.4168, 0.383]], "relaxed_in": "r²SCAN", "starting_structure": "a calculated one from the Materials Project", "slab": {"atoms": 92, "thickness_A": 13.4, "surface_cell": {"a": 5.04, "b": 18.82, "gamma": 90.0}}}, "ground_state": {"method": "r²SCAN", "program": "dft", "energy_above_hull_meV_per_atom": 0, "magnetic_order": "ferromagnetic", "kind_of_order_is_decided_in_this_method": false}, "notes_on_the_results": {"notes": ["Relaxing moves O atoms by up to 1.5 Å, so the values are of a face that has rearranged, and may no longer end as it was cut.", "In r²SCAN+U (U = 1 eV on V) the crystal is a metal. Here it's relaxed and cut without the U, which our slabs keep only for closed shells, or for magnets with a clear gap. The slab's d or f electrons may still have settled in other orbitals than the crystal's, which isn't checked directly.", "Another cut of this face, which the learned potential puts about as low or lower, wasn't calculated to the end or failed a check.", "The remaining notes are on the crystal's structure and ground state.", "The magnetic order is undecided, since the lowest states are too close to rank with confidence.", "The ground state's Fermi level lies about 0.6 eV above a gap of about 1.8 eV, with 6 electrons between them for every 46 atoms, and about 0.2 eV below a gap of about 0.3 eV, with 2 holes between them for every 46 atoms."]}, "run_times": {"this_property": ["The learned potential PET-OMat, first guess at the structure, which DFT may not use (46 atoms): 14 s on 4 vCPUs (AMD EPYC).", "The learned potential PET-OMat, screening and relaxations of candidate slabs, 4 runs: from 4.5 min (at most 96 atoms, 1 face) to 21 min (at most 200 atoms, 9 faces) on 16 vCPUs (AMD EPYC), summing to 42 min.", "r²SCAN relaxation in a fixed cell, 4 runs (spin-polarised, cell with vacuum): from 3.9 min (92 atoms, 16 k-points, 9 steps) to 5.3 min (92 atoms, 16 k-points, 8 steps) on 16 vCPUs (AMD EPYC), summing to 19 min.", "r²SCAN single point, 4 runs (spin-polarised, cell with vacuum): from 3.7 min (46 atoms, 99 k-points) to 7.8 min (92 atoms, 33 k-points) on 16 vCPUs (AMD EPYC), summing to 20 min.", "r²SCAN single point (46 atoms, 396 k-points, spin-polarised): 2.5 min on 16 vCPUs (AMD EPYC 9R45).", "r²SCAN single point, 2 runs (46 atoms, spin-polarised): 7 s (330 k-points) and 12 s (363 k-points) on one H100 GPU.", "Together these used 22 vCPU-hours and 20 s of an H100.", "These runs were for 4 cuts of its faces together."]}}